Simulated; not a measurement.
{"formula": "Mg2MnSc2S6", "space_group": "C2/m", "property": "phonon spectrum", "method": {"name": "harmonic phonons by finite displacements in r²SCAN", "program": "The DFT code for the forces and phonopy 4.13 for the interpolation, with our own scripts for the force constants and sums", "known_error": "In our tests of r²SCAN on magnetic insulators, mostly with a U, the highest optical frequency at Γ, without any longitudinal shift, was typically 1% from the measured one and at worst 35% (17 crystals), and the entropy, which lacks the spins' part, up to 22% too low (4)."}, "notes": ["The force constants are from frozen waves at 8 distinct wavevectors, on a superlattice that is at least 12 Å across.", "Its magnetic state has less symmetry than its space group, as has any distortion that comes with it, which can split modes, and where it makes two kinds of one named point, the softer is listed.", "The LO–TO splitting is from Born charges and ε∞ found by perturbation theory with PBEsol+U, on the crystal as relaxed in PBEsol+U, with a U of 3.9 eV on Mn, so the longitudinal modes and the highest frequency are less sure than the rest.", "The optical frequencies at Γ are without the shift of the longitudinal modes.", "The sums over the modes are given whether or not the crystal survives to each temperature, and leave out anharmonicity, thermal expansion and the spins' part.", "An instability between the calculated wavevectors could be missed, as could a weak one to a uniform strain.", "The Debye temperature is that of a Debye spectrum with the same mean frequency, and can lie far from the usual one, which rests on the sound waves.", "The dispersion's lines are in the reciprocal axes of the conventional cell, and run from Γ up to the wave that doubles the primitive cell. A point with * is interpolated, which is least sure for the lowest branches, and can make a real mode imaginary. At ζ = 0 the longitudinal modes have their shift for that direction. The moments make some equivalent directions unlike. Each line is only one of those, and its indices don't say which.", "Wavevectors q are in the reciprocal axes of the conventional cell. After ≡ comes the shortest equivalent one.", "The remaining notes are on the crystal's structure and ground state.", "r²SCAN can choose the wrong magnetic order, or give one to a crystal that really has none."], "caution": "The crystal's structure or ground state is in some doubt; see the notes after the results.", "values": {"has_imaginary_modes": false, "highest_frequency_cm-1": 384, "optical_frequencies_at_gamma_cm-1": [93, 116, 135, 135, 159, 159, 161, 180, 195, 196, 210, 217, 223, 228, 230, 233, 233, 236, 241, 260, 261, 274, 278, 287, 291, 303, 304, 309, 319, 337], "highest_longitudinal_frequency_at_gamma_cm-1": 384, "frequencies_at_zone_boundary_cm-1": {"q = (0, 0, 1/2)": [73, 74, 95, 109, 124, 139, 142, 142, 143, 179, 187, 187, 199, 199, 199, 219, 225, 229, 235, 243, 245, 257, 266, 268, 274, 276, 276, 290, 295, 304, 313, 368, 379], "q = (1, 0, 1/2) ≡ (0, 1, 1/2)": [80, 98, 103, 115, 123, 129, 132, 139, 152, 165, 190, 192, 197, 203, 211, 223, 225, 227, 241, 241, 246, 249, 265, 269, 272, 273, 278, 295, 303, 317, 328, 329, 332], "q = (1/2, 1/2, 0)": [83, 94, 103, 108, 118, 119, 145, 148, 156, 172, 186, 189, 192, 194, 212, 216, 219, 230, 245, 246, 247, 256, 258, 264, 272, 275, 288, 288, 295, 314, 318, 346, 362], "q = (1, 0, 0) ≡ (0, 1, 0)": [84, 86, 97, 100, 108, 120, 152, 156, 160, 161, 163, 165, 184, 199, 206, 217, 228, 229, 234, 241, 244, 251, 252, 260, 273, 278, 294, 304, 306, 317, 335, 342, 368], "q = (1/2, 1/2, 1/2)": [85, 97, 98, 107, 108, 118, 138, 143, 148, 148, 177, 191, 193, 194, 211, 213, 216, 223, 241, 241, 245, 252, 258, 273, 277, 277, 287, 304, 307, 308, 325, 344, 351]}, "dispersion_cm-1": {"(ζ, 0, 0)": {"ζ = 0": [0, 0, 0, 97, 116, 135, 135, 159, 159, 161, 180, 195, 200, 210, 219, 223, 228, 230, 233, 236, 241, 260, 261, 270, 278, 287, 291, 303, 304, 309, 319, 335, 375], "ζ = 1/2*": [84, 88, 101, 105, 123, 125, 141, 143, 165, 169, 182, 187, 192, 198, 200, 220, 222, 237, 239, 246, 252, 257, 261, 264, 267, 275, 282, 284, 300, 311, 327, 331, 373], "ζ = 1": [84, 86, 97, 100, 108, 120, 152, 156, 160, 161, 163, 165, 184, 199, 206, 217, 228, 229, 234, 241, 244, 251, 252, 260, 273, 278, 294, 304, 306, 317, 335, 342, 368]}, "(0, ζ, 0)": {"ζ = 0": [0, 0, 0, 93, 131, 135, 135, 159, 161, 163, 180, 195, 196, 210, 217, 223, 228, 230, 233, 236, 241, 242, 260, 274, 278, 287, 289, 303, 304, 309, 319, 337, 373], "ζ = 1/2*": [51, 57, 88, 89, 119, 126, 133, 155, 160, 165, 174, 187, 198, 203, 208, 212, 225, 228, 230, 240, 248, 251, 260, 265, 274, 277, 298, 303, 314, 318, 326, 328, 371], "ζ = 1": [84, 86, 97, 100, 108, 120, 152, 156, 160, 161, 163, 165, 184, 199, 206, 217, 228, 229, 234, 241, 244, 251, 252, 260, 273, 278, 294, 304, 306, 317, 335, 342, 368]}, "(0, 0, ζ)": {"ζ = 0": [0, 0, 0, 94, 116, 135, 136, 159, 159, 161, 180, 195, 196, 210, 221, 223, 228, 230, 233, 235, 236, 260, 261, 269, 278, 287, 291, 303, 304, 309, 319, 328, 376], "ζ = 1/4*": [47, 50, 82, 100, 111, 133, 136, 145, 166, 172, 174, 187, 201, 206, 208, 225, 226, 231, 233, 235, 251, 258, 266, 267, 276, 282, 284, 291, 300, 302, 313, 356, 378], "ζ = 1/2": [73, 74, 95, 109, 124, 139, 142, 142, 143, 179, 187, 187, 199, 199, 199, 219, 225, 229, 235, 243, 245, 257, 266, 268, 274, 276, 276, 290, 295, 304, 313, 368, 379]}}, "density_of_states": {"bin_width_cm-1": 20, "percent_of_modes": [0, 0, 1, 2, 6, 7, 6, 6, 5, 8, 8, 9, 11, 10, 7, 6, 4, 3, 2, 0]}, "mean_frequency_cm-1": 216, "mean_frequency_by_element_cm-1": {"Mg": 213, "Mn": 127, "Sc": 207, "S": 235}, "debye_temperature_of_the_mean_frequency_K": 414, "widest_gap_cm-1": 0, "zero_point_energy_meV_per_atom": 40.1, "vibrational_free_energy_meV_per_atom": {"50 K": 40, "100 K": 38, "200 K": 24, "298 K": 1, "600 K": -112, "1000 K": -321}, "vibrational_entropy_J_per_K_mol_atoms": {"50 K": 1.6, "100 K": 7.0, "200 K": 18.5, "298 K": 27.1, "600 K": 43.6, "1000 K": 56.2}, "isochoric_heat_capacity_J_per_K_mol_atoms": {"50 K": 4.0, "100 K": 12.3, "200 K": 20.2, "298 K": 22.6, "600 K": 24.3, "1000 K": 24.7}, "isochoric_specific_heat_at_298_K_J_per_g_K": 0.644, "mean_on_site_force_constant_N_per_m": {"Mg": 71, "Mn": 66, "Sc": 133, "S": 113}, "rms_displacement_along_one_axis_at_298_K_Å": {"Mg": 0.1, "Mn": 0.115, "Sc": 0.087, "S": 0.085}, "rms_displacement_along_one_axis_at_0_K_Å": {"Mg": 0.06, "Mn": 0.054, "Sc": 0.047, "S": 0.051}, "rms_displacement_by_axis_at_298_K_Å": {"Mg": {"a": 0.102, "b": 0.106, "c": 0.094}, "Mn": {"a": 0.106, "b": 0.116, "c": 0.11}, "Sc": {"a": 0.083, "b": 0.085, "c": 0.091}, "S": {"a": 0.084, "b": 0.086, "c": 0.084}}}, "structure": {"cell": {"a": 6.343, "b": 11.169, "c": 6.373, "beta": 108.97}, "sites": [["Mg", "4g", 0, 0.1665, 0], ["Mn", "2c", 0, 0, 0.5], ["Sc", "4h", 0, 0.3358, 0.5], ["S", "4i", 0.2423, 0, 0.2586], ["S", "8j", 0.2454, 0.1741, 0.7448]], "relaxed_in": "r²SCAN", "starting_structure": "a calculated one from the Alexandria database"}, "ground_state": {"method": "r²SCAN", "program": "dft", "energy_above_hull_meV_per_atom": 30, "magnetic_order": "antiferromagnetic"}, "notes_on_the_results": {"notes": ["The zone's boundary is listed only where a wave doubles the cell. The softest mode there has 51% of its kinetic energy on Mn, 30% on S and 19% on Sc, and moves the atoms mostly along a. Mn moves furthest.", "The spectrum has no gap wider than 6 cm⁻¹.", "The forces are those of its calculated antiferromagnetic order at 0 K.", "The remaining notes are on the crystal's structure and ground state.", "Without a U, the gap in r²SCAN of a compound with moments on an open d shell can be several times too narrow."]}, "run_times": {"this_property": ["r²SCAN single point, 163 runs (spin-polarised): from 21 s (22 atoms, 96 k-points) to 78 s (44 atoms, 48 k-points) on 16 vCPUs (AMD EPYC), summing to 2.1 h.", "PBEsol+U single point (22 atoms, 24 k-points, spin-polarised): 14 s on 4 vCPUs (AMD EPYC).", "PBEsol+U single point (22 atoms, 108 k-points, spin-polarised): 15 s on 16 vCPUs (AMD EPYC).", "PBEsol+U relaxation (22 atoms, 24 k-points, spin-polarised, 5 steps): 13 s on 16 vCPUs (AMD EPYC).", "PBEsol+U single point with band energies, 2 runs (22 atoms, 108 k-points, spin-polarised): 26 s (bands at 46 k-points) and 50 s (bands at 108 k-points) on 16 vCPUs (AMD EPYC).", "PBEsol+U DFPT permittivity and Born charges with their ground state (22 atoms, 50 k-points, further k-points of its own for the field's response, spin-polarised): 92 s on 16 vCPUs (AMD EPYC).", "phonopy, phonon spectrum and thermal properties from given force constants (11 atoms): 5 s on 4 vCPUs (AMD EPYC).", "phonopy, phonon density of states from given force constants (11 atoms): 2 s on 4 vCPUs (AMD EPYC).", "phonopy, phonon dispersion from given force constants (11 atoms): 1 s on 4 vCPUs (AMD EPYC).", "Together these used 35 vCPU-hours."]}}